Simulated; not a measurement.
{"formula": "Gd2Ti2O7", "space_group": "Fd-3m", "property": "electric field gradients and quadrupole couplings", "method": {"name": "r²SCAN", "program": "dft", "known_error": "In our tests on 74 crystals, none a known magnet or with a U, 83 quadrupole couplings lay typically 10% from the measured ones, but small ones can be far off, and in four salts with nearly degenerate d orbitals Fe's Mössbauer splittings were mostly 1.6 to 3 times too large."}, "notes": ["The gradients are for atoms at rest. Vzz is the tensor's principal value of largest size. A coupling is the size of eQVzz/h, for the isotope's tabulated quadrupole moment Q (Stone, IAEA, INDC(NDS)-0833, 2021). A site's number counts its element's sites in the structure's order.", "Spin–orbit coupling is left out, which can move the gradients at and beside Gd. In our tests it moved some heavy elements' by next to nothing, and Bi's in Bi₂Se₃ by over half.", "The gradient at Gd is less sure than the known error says: in our tests on three metals, Gd's was 0.4 to 1.6 times the measured one.", "The gradients are those of the magnetic state, whose order, uneven filling of the orbitals or slight distortion can give a site a gradient or an asymmetry that the structure's symmetry forbids. Where it makes a site's atoms differ, the largest is given. An NQR line leaves out the hyperfine field of that order, which would split it.", "The remaining notes are on the crystal's structure and ground state.", "In a wide-gap oxide of Ti, V, Nb, Ta, Mo or W, the gap in r²SCAN is typically 0 to 15% below the measured edge of absorption, by our tests.", "r²SCAN can choose the wrong magnetic order, or give one to a crystal that really has none."], "caution": "The crystal's structure or ground state is in some doubt; see the notes after the results.", "structure": {"origin_choice": 2, "cell": {"a": 10.178}, "sites": [["Gd", "16c", 0, 0, 0], ["Ti", "16d", 0.5, 0.5, 0.5], ["O", "8a", 0.125, 0.125, 0.125], ["O", "48f", 0.4225, 0.125, 0.125]], "relaxed_in": "r²SCAN", "starting_structure": "a calculated one from the Materials Project"}, "values": {"sites": {"Gd": {"Vzz_1e21_V_per_m2": -26.3, "asymmetry": 0.0, "isotope": "155Gd", "quadrupole_coupling_size_MHz": 807, "highest_NQR_line_MHz": 403}, "Ti": {"Vzz_1e21_V_per_m2": 3.68, "asymmetry": 0.0, "Vzz_axis": "along ⟨111⟩", "isotope": "49Ti", "quadrupole_coupling_size_MHz": 22.0, "highest_NQR_line_MHz": 4.71}, "O1": {"Vzz_1e21_V_per_m2": 0.006, "asymmetry": 0.0, "isotope": "17O", "quadrupole_coupling_size_MHz": 0.0036, "highest_NQR_line_MHz": 0.0011}, "O2": {"Vzz_1e21_V_per_m2": -1.01, "asymmetry": 0.74, "isotope": "17O", "quadrupole_coupling_size_MHz": 0.623, "highest_NQR_line_MHz": 0.172}}}, "ground_state": {"method": "r²SCAN", "program": "dft", "energy_above_hull_meV_per_atom": 0, "magnetic_order": "antiferromagnetic"}, "notes_on_the_results": {"notes": ["The remaining notes are on the crystal's structure and ground state.", "Learned potentials relaxed some other structures of this formula and put them higher, and DFT didn't calculate them, so one may still be lower."]}, "run_times": {"this_property": ["r²SCAN single point with electric field gradients (22 atoms, 6×6×6 k-mesh, spin-polarised): 28 s on 16 vCPUs (AMD EPYC)."]}}